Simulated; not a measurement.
{"formula": "Sc2Ru2Ga", "space_group": "P4/mbm", "property": "relaxed structure and formation energy", "method": {"name": "r²SCAN", "program": "dft", "known_error": "On alloys and other crystals with few anions or none in our tests, it missed measured formation enthalpies by 0.05 eV per atom and volumes by 1.5% on average. Its competing phases and elements may have used any of our builds. Put on one zero, their energies agreed within 0.13 meV per atom in nine of ten, but about one magnetic run in fifty ended in another state."}, "notes": ["A learned potential took the relaxation's first steps, and DFT finished it. No distortion of lower symmetry was looked for, except any that an order of spins or orbitals brings, so the crystal may be unstable against one.", "The hull is built from a list of measured and predicted phases of these elements, in the same method. Most of those were relaxed by a learned potential and then loosely by DFT, which in a few left the potential's cell as it was.", "In our tests the cohesive energies of 22 transition metals missed by 0.4 eV per atom on average, and a compound carries its elements' errors in proportion.", "The states at the Fermi level are averaged over about 0.1 eV.", "The formation energy is relative to hcp Sc (ferromagnetic in r²SCAN, unlike the real metal; the moments lower that metal by about 40 meV per Sc atom), hcp Ru and α-Ga.", "Our list of phases has no other structure of this formula, so none was compared."], "values": {"formation_energy_eV_per_atom": -0.555, "energy_above_hull_meV_per_atom": 75, "cohesive_energy_eV_per_atom": 5.25, "band_gap_eV": 0.0, "states_at_fermi_level_per_eV_per_atom": 0.37, "unenhanced_sommerfeld_coefficient_mJ_per_K2_per_mol_of_atoms": 0.86, "density_g_per_cm3": 6.99, "volume_Å3_per_atom": 17.2, "magnetic_order": "none", "dimensions_of_bonding": 3, "is_polar": false, "nearest_neighbours_Å": {"Ru–Ga": 2.53, "Sc–Ru": 2.64}, "neighbours": {"Sc": "6 Ru (2 at 2.64 and 4 at 2.87 Å), 4 Ga at 3.15 Å and 5 Sc (1 at 3.19 and 4 at 3.44 Å)", "Ru": "2 Ga at 2.53 Å, 1 Ru at 2.64 Å and 6 Sc (2 at 2.64 and 4 at 2.87 Å)", "Ga": "4 Ru at 2.53 Å and 8 Sc at 3.15 Å [distorted cuboctahedron]"}, "shortest_distances_of_other_pairs_Å": {"Ga–Ga": 3.99}, "lowest_mixture_of_other_formulas": [{"formula": "ScRuGa", "space_group": "P-62m", "share_of_atoms": 0.5, "formation_energy_eV_per_atom": -0.665, "structure_is_by_analogy": true}, {"formula": "Sc6Ru5Ga", "space_group": "Immm", "share_of_atoms": 0.4, "formation_energy_eV_per_atom": -0.641, "structure_is_from": "Alexandria"}, {"formula": "ScRu2", "space_group": "P6_3/mmc", "share_of_atoms": 0.1, "formation_energy_eV_per_atom": -0.404, "structure_is_from": "the Materials Project"}], "energy_above_that_mixture_meV_per_atom": 75}, "structure": {"cell": {"a": 6.564, "c": 3.992}, "sites": [["Sc", "4g", 0.1717, 0.6717, 0], ["Ru", "4h", 0.3579, 0.8579, 0.5], ["Ga", "2b", 0, 0, 0.5]], "relaxed_in": "r²SCAN", "before_relaxation": {"source": "a calculated one from the Alexandria database", "space_group": "P4/mbm", "cell": {"a": 6.608, "c": 4.022}, "sites": [["Sc", "4g", 0.1716, 0.6716, 0], ["Ru", "4h", 0.3584, 0.8584, 0.5], ["Ga", "2b", 0, 0, 0.5]]}}, "notes_on_the_results": {"notes": ["No lower state came from starting with parallel spins."]}, "run_times": {"relaxation_and_ground_state": ["The learned potential PET-MAD, first guess at the structure, which DFT may not use (10 atoms): 14 s on 4 vCPUs (AMD EPYC).", "r²SCAN single point, 5 runs (10 atoms): from 10 s (180 k-points, light settings) to 35 s (48 k-points, spin-polarised) on 4 vCPUs (Intel Xeon), summing to 2.0 min.", "r²SCAN relaxation (10 atoms, 216 k-points, 5 steps): 34 s on 4 vCPUs (Intel Xeon).", "r²SCAN single point with band energies (10 atoms, 250 k-points, bands at 148 k-points): 26 s on 16 vCPUs (Intel Xeon).", "Together these used 18 vCPU-minutes."]}}